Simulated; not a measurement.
{"formula": "Ba2CaOsO6", "space_group": "Fm-3m", "property": "band gap", "method": {"name": "HSE06, without phonons or spin–orbit coupling", "program": "dft", "known_error": "In our one test on a magnet of a 4d or 5d metal HSE06's gap was about 2 eV wider than the measured one, and in 44 magnetic insulators of 3d metals it missed by 0.7 eV on average."}, "notes": ["The least direct gap is taken within one spin.", "HSE06's band edges were sought on its k-mesh, at points where the ground state's bands lie at or near their edges, and where its own levels pointed to a narrower gap. So a place that symmetry doesn't fix is usually taken from those bands, and is only rough.", "HSE06 with spin–orbit coupling isn't set up here for magnets.", "Spin–orbit coupling, which is left out, may change this gap.", "Coordinates of k are in the reciprocal axes of the conventional cell.", "The remaining notes are on the crystal's structure and ground state.", "Without a U, r²SCAN can turn an insulating oxide or halide with moments into a metal.", "The magnetic orders were compared without spin–orbit coupling, which is strong on Os, and can change which is lowest.", "r²SCAN can give a metal moments that are too large, or that the real one lacks, and can choose the wrong order."], "caution": "Some of these results are doubtful; see the notes after them.", "structure": {"cell": {"a": 8.365}, "sites": [["Ba", "8c", 0.25, 0.25, 0.25], ["Ca", "4a", 0, 0, 0], ["Os", "4b", 0.5, 0.5, 0.5], ["O", "24e", 0.2705, 0, 0]], "relaxed_in": "r²SCAN", "starting_structure": "a measured one from the Crystallography Open Database"}, "values": {"band_gap_eV": 0.79, "gap_type": "indirect", "valence_top_at": "X", "conduction_bottom_at": "Γ", "least_direct_gap_eV": 1.19, "least_direct_gap_at": "near k = (0.6, 0.2, 0.2)", "band_gap_with_spin_orbit_eV": null}, "ground_state": {"method": "r²SCAN", "program": "dft", "energy_above_hull_meV_per_atom": 0, "band_gap_eV": 0.0, "band_gap_with_spin_orbit_eV": 0.0, "magnetic_order": "ferromagnetic", "kind_of_order_is_decided_in_this_method": false}, "notes_on_the_results": {"notes": ["Both edges belong to the majority spin.", "HSE06's state is the lower of two that were found with the d or f orbitals filled differently, by 25 meV per atom.", "HSE06 can hold up moments and open a false gap in a compound of a 4d or 5d metal that is really a metal, as many ruthenates and molybdates are.", "The structure was relaxed as a metal's, since r²SCAN leaves it no gap.", "The remaining notes are on the crystal's structure and ground state.", "The magnetic order is undecided, since the lowest states are too close to rank with confidence.", "The Os ions lie on a symmetry axis and, by a rough count from the net moment, may have their d level partly filled. Uniform strains that split it led to no clearly lower state, but no run started from a Jahn–Teller distortion that alternates from ion to ion. So r²SCAN could have missed a gap that needs such a distortion, or an order of the orbitals or charges."]}, "run_times": {"this_property": ["HSE06 single point with band energies, 2 runs (10 atoms, 5×5×5 k-mesh, bands at 6 k-points, spin-polarised): 2.0 to 2.4 min each on 16 vCPUs (AMD EPYC).", "PBEsol+U single point, 2 runs (10 atoms, 16 k-points, spin-polarised): 2 to 4 s each on 4 vCPUs (AMD EPYC).", "PBEsol+U search for the lowest filling of the orbitals (10 atoms, 16 k-points, spin-polarised, light settings): 25 s on 4 vCPUs (AMD EPYC).", "PBEsol+U single point, 2 runs (10 atoms, 16 k-points, spin-polarised): 4 to 5 s each on 4 vCPUs (AMD EPYC).", "Together these used 73 vCPU-minutes."]}}